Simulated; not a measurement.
{"formula": "FeOCl", "space_group": "Pmmn", "property": "the elastic constants, and the bulk, shear and Young's moduli", "method": {"name": "small strains, starting from the crystal as relaxed in r²SCAN+rVV10", "program": "our DFT code", "run_in": "r²SCAN+rVV10", "as_run": ["Our DFT code strained the relaxed crystal, in r²SCAN+rVV10."], "by_quantity": ["bulk modulus: r²SCAN+rVV10, Hill's mean"], "in_general": "The cell is strained slightly along each independent direction, its atoms are relaxed, and the elastic constants are read from the stresses, in the ground state's own method and magnetic order. The moduli are Hill's means for a dense polycrystal at 0 K. They say how a perfect crystal gives at first, and nothing of when it yields or breaks. Our DFT code, VASP or ABINIT gives the forces and stresses, and our own scripts fit the constants to them. Outside our DFT code they also relax the atoms, and they correct VASP's stress for its cutoff."}, "notes": ["Our DFT code strained the relaxed crystal, in r²SCAN+rVV10."], "caution": "Some of these results are doubtful; see the notes after them.", "structure": {"origin_choice": 2, "cell": {"a": 3.316, "b": 3.722, "c": 7.849}, "sites": [["Fe", "2a", 0.25, 0.25, 0.1167], ["O", "2b", 0.25, 0.75, 0.0484], ["Cl", "2b", 0.25, 0.75, 0.6687]], "relaxed_in": "r²SCAN+rVV10", "starting_structure": "a measured one from the Crystallography Open Database"}, "values": {"bulk_modulus_in_GPa": 44, "shear_modulus_in_GPa": 28, "Young's_modulus_in_GPa": 70}, "notes_on_the_results": {"notes": ["Elastic constants in GPa (atoms relaxed under strains of about 1%, x along a and y in the plane of a and b, averaged over magnetic domains): C₁₁ = 154, C₁₂ = 57.1, C₁₃ = 15.9, C₂₂ = 153, C₂₃ = 14.6, C₃₃ = 34.7, C₄₄ = 13.5, C₅₅ = 16.0, C₆₆ = 56.4.", "A polycrystal, by Hill's mean: bulk modulus 44.3 GPa, shear modulus 28.1 GPa, Young's modulus 69.7 GPa, Poisson's ratio 0.24. The crystal is so anisotropic that the mean is only a rough guide, since Reuss's and Voigt's bounds put the bulk modulus between 31.3 and 57.4 GPa and the shear modulus between 22.2 and 34.1 GPa."]}, "run_times": {"this_calculation": ["Our DFT code, r²SCAN+rVV10 relaxation in a fixed cell for the elastic constants, 9 runs (12 atoms, 96 k-points, spin-polarised): from 20 s (1 step) to 84 s (6 steps) on 16 vCPUs, summing to 7.9 min."]}}